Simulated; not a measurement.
{"formula": "Ni2AuSn2Sb2", "space_group": "R-3m", "property": "Mössbauer parameters", "of": {"nucleus": "197Au"}, "method": {"name": "r²SCAN", "program": "dft", "known_error": "Those of linear gold(I) were 11 to 38% too small, and those of square-planar gold(III) up to 1.9 mm/s off, most of all where the measured one is near zero."}, "notes": ["Spin–orbit coupling is left out, which can move the gradients at and beside Au, Sn and Sb. In our tests it moved some heavy elements' by next to nothing, and Bi's in Bi₂Se₃ by over half.", "The line was fitted to shifts from −1.47 to +2.45 mm/s, so one outside that range may be further off."], "structure": {"cell": {"a": 4.304, "c": 26.498}, "sites": [["Ni", "6c", 0, 0, 0.1025], ["Au", "3a", 0, 0, 0], ["Sn", "6c", 0, 0, 0.3864], ["Sb", "6c", 0, 0, 0.2032]], "relaxed_in": "r²SCAN", "starting_structure": "a calculated one, made by putting other elements into a structure from the Materials Project or the Crystallography Open Database and relaxing it with the learned potential PET-OMat"}, "values": {"sites": {"Au": {"isomer_shift_mm_per_s": null, "quadrupole_splitting_mm_per_s": -1.74, "Vzz_1e21_V_per_m2": -16.4, "asymmetry": 0, "Vzz_axis": "along c (towards a neighbouring Ni)"}}}, "ground_state": {"method": "r²SCAN", "program": "dft", "energy_above_hull_meV_per_atom": 61, "magnetic_order": "none"}, "notes_on_the_results": {"notes": ["The parameters are for atoms at rest. Velocities are for the γ ray of 77.3 keV. The splitting has the sign of eQVzz, for the ground level's tabulated quadrupole moment Q of +547 mb (Stone, IAEA, INDC(NDS)-0833, 2021).", "At Au the isomer shift comes out as +3.18 mm/s.", "By Löwdin's projections in the DFT code, Au's d orbitals hold 9.62 electrons, and dxy + dx²−y² − (dxz + dyz)/2 − dz² is 0.00, with z along the axis of Vzz. These counts move charge from anions to cations, so they compare only between sites with like neighbours, and to about 0.03 electron. A positive imbalance makes Vzz more positive, but uneven p orbitals, which aren't counted, often outweigh it.", "The isomer shift is against a source in Pt, from the density at the nucleus by a straight line that is fitted to the measured shifts of 12 sites. It misses those by nearly a fifth of their range, so the shift isn't given as a value."]}, "run_times": {"this_property": ["r²SCAN single point with electric field gradients (7 atoms, 3,200 k-points): 81 s on 4 vCPUs (Intel Xeon).", "r²SCAN single point with electric field gradients on a coarser k-mesh as a check (7 atoms, 1,350 k-points): 51 s on 4 vCPUs (Intel Xeon).", "r²SCAN single point (7 atoms, 722 k-points): 21 s on 4 vCPUs (AMD EPYC).", "Together these used 10 vCPU-minutes."]}}